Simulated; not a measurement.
{"formula": "Sb2AsS2", "space_group": "C2/m", "property": "point defect", "of": {"defect": "F on S's site", "site": ["S", "4i", 0.3996, 0, 0.0747]}, "method": {"name": "r²SCAN+rVV10 supercell at one k-point, searched from several starting structures in PBEsol, corrected for its size, and set against HSE06's band edges", "program": "VASP 6.6.1, with our DFT code for the band edges and the permittivity, and pydefect 0.10.1 for the correction", "known_error": "Twenty donors' levels were 0.15 eV from measured ones on average, but the seven deeper than 0.1 eV were 0.4 off and the worst 1.4; formation energies were 0.5 eV off for Schottky and Frenkel pairs, nearly all in halides, and a like calculation of neutral oxygen vacancies was 0.8 eV off."}, "notes": ["F₂ is taken as no richer than at 1000 K and 1 bar, and all else is at 0 K.", "A DX centre isn't ruled out, since the search has missed that deep state of charge −1 in other such donors. Only the nearest neighbours are listed, so longer bonds may be left out."], "caution": "The crystal's structure or ground state is in some doubt; see the notes after the results.", "values": {"host_band_gap_eV": 0.64, "stable_charges": [1, 0], "further_charges_may_be_stable": true, "transition_levels": [{"charges": "+1/0", "above_valence_band_eV": 0.64, "below_conduction_band_eV": 0.0, "kind": "shallow donor"}], "formation_energy_with_fermi_level_at_valence_band_top_eV": {"+1": 0.14, "0": 0.78, "-1": 1.43}, "formation_energy_with_fermi_level_in_mid_gap_eV": 0.46, "growth_for_these_energies": {"favours_the_defect": "most", "chemical_potentials_from_elements_at_0_K_eV": {"F": -3.35, "S": -0.55}, "in_equilibrium_with": ["elemental Sb", "solid SbAs from the Materials Project", "solid SbF₃ from the Materials Project"]}}, "structure": {"cell": {"a": 10.886, "b": 3.95, "c": 12.747, "beta": 116.44}, "sites": [["Sb", "4i", 0.0499, 0, 0.3301], ["Sb", "4i", 0.1909, 0, 0.1011], ["As", "4i", 0.3949, 0, 0.5117], ["S", "4i", 0.2037, 0, 0.7369], ["S", "4i", 0.3996, 0, 0.0747]], "relaxed_in": "r²SCAN+rVV10", "starting_structure": "a measured one from the Crystallography Open Database"}, "ground_state": {"method": "r²SCAN+rVV10", "program": "our DFT code", "energy_above_hull_meV_per_atom": 0, "magnetic_order": "none"}, "notes_on_the_results": {"notes": ["Charges from +1 to −1 were calculated, in a supercell of 50 atoms whose images lie 10.9 Å apart. There, at one mean-value k-point, away from Γ, VASP relaxed ten defect structures with PBEsol, and then, with r²SCAN+rVV10, the best at each charge that the defect held. A relaxation stops, often at its first step in the second functional, once it is predicted to gain under 4 meV more in the first or 8 meV in the second, and that gain is counted. One that runs out of steps may have up to 50 meV left. The size correction (after Kumagai and Oba) uses a static permittivity of 15 to over 200 by axis. Of two sites it is on the one that is lowest at a charge of +1, by 0.20 eV in PBEsol. Its other charges were started only there, and on another site its levels may differ.", "Aligned by the mean electrostatic potential, HSE06's valence-band top lies 0.13 eV below r²SCAN+rVV10's, and its conduction-band bottom 0.18 eV above r²SCAN+rVV10's, whose gap is 0.33 eV with the supercell's settings. These values leave out spin–orbit coupling, which narrows the ground state's gap by 0.03 eV. Unless it is said below, a deep level stays put while those edges move, so its depth changes by that edge's shift.", "The level (+1/0) is shallow: no deeper state of its electron was found by a search that began in PBEsol, and a hydrogen-like model with a calculated band mass of 0.22 free-electron masses binds it by under 0.01 eV. No negative state was found to be stable in the gap (though −1 misses by only 0.01 eV).", "At a charge of +1, it has 1 Sb at 1.99 Å, where S had 3 Sb at 2.44 to 2.82 Å, and lies 0.5 Å off the site.", "At a charge of −1 it or the atoms near it can rearrange, but the best such structure that was found misses being stable by 0.01 eV where it comes nearest: it has 2 Sb at 2.15 to 2.66 Å, where S had 3 Sb at 2.44 to 2.82 Å, and lies 0.7 Å off the site.", "The remaining notes are on the crystal's structure and ground state.", "In r²SCAN+rVV10, a gap as narrow as this crystal's is often half the real one, or less."]}, "run_times": {"this_property": ["Our DFT code, r²SCAN single point, 2 runs (10 atoms): 4 s (36 k-points) and 11 s (180 k-points) on 4 vCPUs (AMD EPYC).", "Our DFT code, r²SCAN single point with band energies (10 atoms, 120 k-points, bands at 169 k-points): 8 s on 16 vCPUs (AMD EPYC).", "Our DFT code, r²SCAN single point with band energies, 4 runs (10 atoms): from 10 s (120 k-points, bands at 10 k-points) to 22 s (108 k-points, bands at 4 k-points) on 4 vCPUs, summing to 54 s.", "Our DFT code, HSE06 single point with band energies (10 atoms, 100 k-points, bands at 3 k-points): 41 min on 16 vCPUs (AMD EPYC).", "Our DFT code, r²SCAN DFPT Γ-point phonons, permittivity and Born charges with their ground state (10 atoms, 180 k-points, 288-point k-mesh for the field's response in a reduced basis): 28 min on 16 vCPUs (AMD EPYC).", "Our DFT code, r²SCAN DFPT Γ-point phonons with their ground state (10 atoms, 735 k-points): 35 min on 16 vCPUs (AMD EPYC).", "pydefect, finite-size charge corrections, 9 runs: 2 to 3 s each on 4 vCPUs (Intel Xeon), summing to 19 s.", "Its runs, timed or not, include those on the perfect crystal, and any on an element, but not those behind its hull of competing phases."]}}